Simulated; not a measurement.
{"formula": "Co8Ir", "space_group": "I4/mmm", "property": "magnetocrystalline anisotropy and orbital moments", "method": {"name": "r²SCAN with spin–orbit coupling, in the projected form, by second variation, summed by tetrahedra, without the spins' canting", "program": "dft", "known_error": "On 20 ferromagnetic metals in our tests, given their measured structures and orders, it had the measured easy direction for 16 and the anisotropy constant within a factor of two for 10, but another order can reverse its sign. r²SCAN has no unique form for spins that can tilt. On 60 random magnets with small cells, in the DFT code but with smearing, older PAW data and coarser k-meshes, the spin–orbit part in its multicollinear form, which we trust less, differed from the projected form's by a median of 21%, and had the other sign for 6."}, "notes": ["With so heavy an element, second variation can be a third off a self-consistent result.", "The anisotropy is for 0 K, and includes the dipolar energy. We haven't tested the orbital moments against measurements.", "An element's sites are numbered as they come in the structure.", "The remaining notes are on the crystal's structure and ground state.", "The magnetic orders were compared without spin–orbit coupling, which is strong on Ir, and can change which is lowest.", "r²SCAN can give a metal moments that are too large, or that the real one lacks, and can choose the wrong order."], "structure": {"cell": {"a": 7.567, "c": 3.575}, "sites": [["Co", "8h", 0.3299, 0.3299, 0], ["Co", "8i", 0.3372, 0, 0], ["Ir", "2a", 0, 0, 0]], "relaxed_in": "r²SCAN", "starting_structure": "a calculated one from the Alexandria database"}, "values": {"anisotropy_constant_MJ_per_m3": -1.5, "anisotropy_energy_meV_per_magnetic_atom": -0.12, "easy_plane_at_right_angles_to": "c", "direction_is_clear_of_the_k_point_error": true, "field_that_turns_it_out_of_the_plane_T": 2.1, "spin_magnetisation_T": 1.83, "orbital_moments_μB": {"spins along c": {"Co1": 0.082, "Co2": 0.08, "Ir": 0.14}, "spins along a": {"Co1": 0.083, "Co2": 0.077, "Ir": 0.146}}}, "ground_state": {"method": "r²SCAN", "program": "dft", "energy_above_hull_meV_per_atom": null, "magnetic_order": "ferromagnetic"}, "notes_on_the_results": {"notes": ["Spin–orbit coupling is added to the collinear state by second variation. In r²SCAN the spin moments within atomic spheres are Co1 2.00, Co2 2.00, Ir 0.85 μB. The magnetic atoms are taken to be those of Co1 and Co2.", "The spins lie in the plane at right angles to c. Along c they cost 0.120 meV per magnetic atom more, so K = −1.50 MJ/m³, to within about 0.32 from the k-points and how they are summed.", "In meV per magnetic atom, the energy along a less that along c is made of −0.093 from spin–orbit coupling in second variation with smearing, −0.028 from removing the smearing and +0.001 from the dipolar fields between the atoms (without a sample's shape). Half the change in each element's spin–orbit energy is Co −0.011, Ir −0.047. That splits what two elements cause together equally between them, and would add up to the first part if second order were exact. Here the shares add up to −0.059, which is far from it, so they are at best a rough guide to which element causes the anisotropy.", "Orbital moments are means over a site's atoms, projected on orthogonalised (Löwdin) atomic orbitals, in second variation, and positive where parallel to the atom's spin.", "As a magnet it has no easy axis, and so no magnetic hardness.", "The dipolar part is summed over the spin density of the run without spin–orbit coupling. It leaves out each atom's field on itself, taking an atom to be all the points that lie nearest to it.", "In its projected form, r²SCAN sees the spin density only along the direction that is being tested, so a tilt of the spins away from that direction has no exchange field. Symmetry lets the spins cant when they lie along some of these directions. The projected form leaves out the energy of that canting, which can exceed the whole anisotropy, and reverse its sign.", "The finest k-mesh has 10,125 points. The directions' energies are summed on it by tetrahedra, which have no smearing but converge more slowly with the k-mesh. The density, the spin and orbital moments and the elements' shares have a Gaussian smearing of 0.1 eV. The PAW data and the cutoff, of 627 eV, are the defaults of the DFT code.", "The remaining notes are on the crystal's structure and ground state.", "The energy above the hull isn't given."]}, "run_times": {"this_property": ["r²SCAN single point (9 atoms, 375 k-points, spin-polarised): 44 s on 4 vCPUs (Intel Xeon).", "NumPy and SciPy, dipolar sum over the spin density: 10 s on 4 vCPUs (Intel Xeon).", "r²SCAN single point with force-theorem magnetic anisotropy, continued from the converged state, 2 runs (9 atoms, 375 k-points, spin-polarised): 8.2 min (3,000-point k-mesh for the non-self-consistent bands) and 14 min (10,125-point k-mesh for the non-self-consistent bands) on 4 vCPUs (Intel Xeon).", "Together these used 93 vCPU-minutes."]}}